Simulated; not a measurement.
{"formula": "SrGeN2", "space_group": "C2/c", "property": "spin–orbit splittings at the band edges", "method": {"name": "r²SCAN with spin–orbit coupling", "program": "dft", "known_error": "In our tests on 11 semiconductors with no atom heavier than tellurium, r²SCAN's split-off energies were typically 5% under the measured ones (in Carrier and Wei, arXiv:cond-mat/0403409), while its gaps are usually too narrow, and its spin splittings have had only one test against measurement (Sakano et al., arXiv:1205.3005)."}, "notes": ["The bands, and so the gap, were made self-consistent with spin–orbit coupling, with no atom moved.", "The crystal has an inversion, which with time reversal keeps every level twofold, so no band's spins are split.", "Coordinates of k are in the reciprocal axes of the conventional cell.", "The remaining notes are on the crystal's structure and ground state.", "The gap in r²SCAN is typically 20 to 30% too narrow, by our tests."], "caution": "The crystal's structure or ground state is in some doubt; see the notes after the results.", "values": {"r²SCAN_gap_without_the_coupling_eV": 2.87, "r²SCAN_gap_with_the_coupling_eV": 2.86, "valence_top_at": "near k = (0.33, 0.33, −0.08)", "conduction_bottom_at": "Γ", "valence_spin_splitting_meV": 0, "valence_spin_splitting_coefficient_α_eV_Å": 0, "conduction_spin_splitting_meV": 0, "conduction_spin_splitting_coefficient_α_eV_Å": 0}, "structure": {"cell": {"a": 8.771, "b": 8.771, "c": 11.951, "beta": 100.59}, "sites": [["Sr", "8f", 0.0338, 0.1877, 0.3852], ["Sr", "8f", 0.2149, 0.4383, 0.1084], ["Ge", "8f", 0.1009, 0.1883, 0.6584], ["Ge", "8f", 0.1466, 0.4359, 0.8416], ["N", "4e", 0, 0.4404, 0.25], ["N", "4e", 0, 0.9353, 0.25], ["N", "8f", 0.0458, 0.3121, 0.9361], ["N", "8f", 0.2046, 0.0627, 0.5689], ["N", "8f", 0.2476, 0.3119, 0.7504]], "relaxed_in": "r²SCAN", "starting_structure": "a calculated one from the Alexandria database"}, "ground_state": {"method": "r²SCAN", "program": "dft", "energy_above_hull_meV_per_atom": 0, "magnetic_order": "none"}, "notes_on_the_results": {"notes": ["Without the coupling, neither edge is a threefold level that lies clear of the other bands, so no split-off energy is given.", "The remaining notes are on the crystal's structure and ground state.", "Learned potentials relaxed some other structures of this formula and put them higher, and DFT didn't calculate them, so one may still be lower."]}, "run_times": {"this_property": ["r²SCAN+SOC single point with band energies (32 atoms, 24 k-points, with a search for the band edges over many further k-points): 67 s on 16 vCPUs (Intel Xeon)."]}}